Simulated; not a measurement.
{"formula": "CaPtSi", "space_group": "P2_13", "property": "vacancy", "of": {"defect": "Pt vacancy", "charge": 0}, "method": {"name": "r²SCAN supercell, relaxed in a fixed cell", "program": "dft", "known_error": "In 25 pure metals the vacancy's energy was 0.3 eV from the measured one on average and up to 1.1 eV off; no alloy or metallic compound was checked, and of magnetic compounds only two oxides, whose O vacancies were 0.3 and 0.9 eV too high."}, "notes": ["It is in a supercell of 48 atoms that repeats every 11.0 Å.", "In the compound the chemical potential of Pt is at most its element's, and wherever it is lower, the vacancy costs less by as much.", "The values leave out spin–orbit coupling."], "caution": "Some of these results are doubtful; see the notes after them.", "values": {"formation_energy_with_its_atom_put_in_its_element_eV": 2.77, "the_same_with_no_atom_moved_eV": 3.62, "element_as": "fcc Pt (space group Fm-3m)", "change_of_net_moment_muB": 0.0}, "structure": {"cell": {"a": 6.345}, "sites": [["Ca", "4a", 0.124, 0.124, 0.124], ["Pt", "4a", 0.8295, 0.8295, 0.8295], ["Si", "4a", 0.4172, 0.4172, 0.4172]], "relaxed_in": "r²SCAN", "starting_structure": "a calculated one from the Materials Project"}, "ground_state": {"method": "r²SCAN", "program": "dft", "energy_above_hull_meV_per_atom": 0, "magnetic_order": "none"}, "notes_on_the_results": {"notes": ["The energy with no atom moved is rough, since it adds the gain by relaxing as found on the relaxation's coarser k-points.", "Relaxing moves the nearest atoms: 3 Si by 0.73 Å inwards. The distances that shorten by 0.4 Å or more, to under 3.6 Å, are 3 Ca–Si from 3.69 to 3.27 Å, 3 Si–Si from 3.96 to 2.63 Å and 3 Pt–Pt from 3.97 to 3.45 Å.", "The final run's finer k-points raised the vacancy's energy by 0.09 eV, which is included. One Ca lies 6.1 Å away, about as far as the supercell reaches, yet its bond to one Pt, which is 5.3 Å from the defect, goes from 3.72 to 3.86 Å. So the distortion may be that of the defect and its copies together, and a lone one's may differ. A learned potential (PET-OMat) gave DFT its first guess, and found no other low minimum by pushing the atoms around this vacancy. From the undistorted crystal, DFT reached the same energy.", "The remaining notes are on the crystal's structure and ground state.", "Only estimates put some other structures of this formula higher, so one may still be lower. They rest partly on a stored DFT result in the DFT code's r²SCAN+rVV10, shifted by a fit to the scale of the DFT code's r²SCAN, and partly on a structure that a learned potential relaxed, and DFT didn't."]}, "run_times": {"this_property": ["The learned potential PET-OMat, relaxations of a supercell with a vacancy (47 atoms, 1 defect position): 28 s on 16 vCPUs (Intel Xeon).", "r²SCAN relaxation in a fixed cell, 3 runs (3×3×3 k-mesh): from 32 s (47 atoms, 5 steps) to 1.7 min (47 atoms, 9 steps) on 16 vCPUs, summing to 2.8 min.", "r²SCAN single point, 7 runs: from 13 s (12 atoms, 864 k-points) to 1.9 min (47 atoms, 6×6×6 k-mesh) on 16 vCPUs (AMD EPYC), summing to 5.1 min.", "r²SCAN single point (12 atoms, 108 k-points): 11 s on 4 vCPUs (AMD EPYC).", "Together these used 2.3 vCPU-hours.", "Its runs, timed or not, include those on the perfect crystal, but not any shared ones behind its element's energy."]}}